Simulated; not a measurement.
{"formula": "Tl2UI2Br4", "space_group": "C2/m", "property": "relaxed structure and formation energy", "method": {"name": "r²SCAN+U (U = 1 eV on uranium)", "program": "dft", "known_error": "On oxides and halides of Ce and uranium in our tests, it missed measured formation enthalpies by 0.04 eV per atom on average."}, "notes": ["A learned potential took the relaxation's first steps, and DFT finished it. No distortion of lower symmetry was looked for, except any that an order of spins or orbitals brings, so the crystal may be unstable against one.", "The values with spin–orbit coupling rest on a further run, with no atom moved and the spins started along c. All the others leave it out.", "The hull is built from a list of measured and predicted phases of these elements, in the same method. Most of those were relaxed by a learned potential and then loosely by DFT, which in a few left the potential's cell as it was.", "The energies of the metals with a U, and of O₂, F₂ and Cl₂, each have a shift that is fitted to measured formation enthalpies.", "Our list of phases has no other structure of this formula, so none was compared.", "The moments on uranium are the spins alone, without the orbital moment, which opposes the spin and is usually as large or larger. The real moments on uranium, and their order, may be quite different, or they may vanish.", "Uranium has no stable isotope, so this crystal is radioactive.", "The formation energy isn't corrected for spin–orbit coupling.", "In our tests on UO₂, CeO₂ and CeF₃, the gap in r²SCAN+U was about 1 to 3 eV too narrow (against the measured gaps in Chen and Kaltsoyannis, J. Phys. Chem. C 126, 11426, 2022; Lukens et al., Chemical Science, 2023; and Itoh et al., Journal of Luminescence, 2009).", "With spin–orbit coupling a gap in r²SCAN+U is usually too narrow, so it needn't be nearer the real one than the gap without.", "r²SCAN+U can choose the wrong magnetic order, or give one to a crystal that really has none."], "caution": "Some of these results are doubtful; see the notes after them.", "values": {"formation_energy_eV_per_atom": -1.234, "energy_above_hull_meV_per_atom": 13, "band_gap_eV": 1.55, "gap_is_direct": false, "least_direct_gap_eV": 1.57, "density_g_per_cm3": 5.74, "volume_Å3_per_atom": 39.23, "magnetic_order": "ferromagnetic", "kind_of_order_is_decided_in_this_method": false, "net_moment_μB_per_formula_unit": 2.0, "band_gap_with_spin_orbit_eV": 1.41, "dimensions_of_bonding": 3, "is_polar": false, "nearest_neighbours_Å": {"U–Br": 2.77, "U–I": 3.05, "Tl–Br": 3.44}, "neighbours": {"Tl": "4 Br (2 at 3.44 and 2 at 3.46 Å) and 1 I at 3.52 Å [distorted TlBr₄I square pyramid; 2 more I at 3.98 Å]", "U": "4 Br at 2.77 Å and 2 I at 3.05 Å [UBr₄I₂ octahedron]", "I": "1 U at 3.05 Å and 1 Tl at 3.52 Å", "Br": "1 U at 2.77 Å and 2 Tl at 3.44 and 3.46 Å"}, "lowest_mixture_of_other_formulas": [{"formula": "Tl2UBr6", "space_group": "P2_1/c", "share_of_atoms": 0.667, "formation_energy_eV_per_atom": -1.382, "structure_is_from": "Alexandria"}, {"formula": "Tl2UI6", "space_group": "P2_1/c", "share_of_atoms": 0.333, "formation_energy_eV_per_atom": -0.979, "structure_is_from": "Alexandria"}], "energy_above_that_mixture_meV_per_atom": 13}, "structure": {"cell": {"a": 14.138, "b": 7.657, "c": 7.828, "beta": 123.56}, "sites": [["Tl", "4i", 0.2453, 0, 0.7896], ["U", "2a", 0, 0, 0], ["I", "4i", 0.2513, 0, 0.3465], ["Br", "8j", 0.0483, 0.2517, 0.8045]], "relaxed_in": "r²SCAN+U (U = 1 eV on uranium)", "before_relaxation": {"source": "a calculated one from the Alexandria database", "space_group": "C2/m", "cell": {"a": 14.043, "b": 7.777, "c": 8.129, "beta": 122.84}, "sites": [["Tl", "4i", 0.2468, 0, 0.7878], ["U", "2a", 0, 0, 0], ["I", "4i", 0.2435, 0, 0.3484], ["Br", "8j", 0.0578, 0.2495, 0.8237]]}}, "notes_on_the_results": {"notes": ["Through its 1 I and 4 Br, Tl shares edges with 2 Tl and 1 U, and corners with 3 U. Through its 2 I and 4 Br, U shares edges with 2 Tl, and corners with 6 Tl.", "The formation energy is relative to hcp Tl, uranium's fitted energy, solid I₂ and solid Br₂.", "The magnetic order is undecided, since the lowest states are too close to rank with confidence. The spins lie 7.7 Å or more apart and hardly couple, so they would be paramagnetic at all but the lowest temperatures.", "Occupations of the f shells' natural orbitals, out of 1 for each spin, with U = 1 eV on uranium: U, majority 1.00 × 2, 0.16, 0.14, 0.09, 0.06, 0.00 and minority 0.10 × 2, 0.09, 0.04, 0.03, 0.02, 0.00. These 5f orbitals are found without spin–orbit coupling, which would mix them, so the real states are combinations of them.", "The electrons with a U may settle in several states, and this is the lowest that a search found in this cell.", "The band gap is indirect, from a point near k = (0, 0.23, 0) to a point near k = (0, 0.61, 0). Both edges of the gap belong to the majority spin. The least direct gap within one spin lies at a point near k = (0, 0.3, 0). Here k is in the reciprocal axes of the conventional cell."]}, "run_times": {"relaxation_and_ground_state": ["The learned potential PET-OMat, first guess at the structure, which DFT may not use (9 atoms): 8 s on 4 vCPUs (AMD EPYC).", "r²SCAN+U single point, 13 runs: from 21 s (9 atoms, 16 k-points, light settings) to 7.4 min (9 atoms, 3×3×3 k-mesh, spin-polarised) on 4 vCPUs (Intel Xeon), summing to 16 min.", "r²SCAN+U single point (18 atoms, 18 k-points, spin-polarised, light settings): 10 s on 16 vCPUs (AMD EPYC).", "r²SCAN+U search for the lowest filling of the orbitals, 2 runs (9 atoms, 8 k-points, spin-polarised, light settings): 2.2 to 2.5 min each on 4 vCPUs (Intel Xeon).", "r²SCAN+U relaxation, 4 runs (spin-polarised): from 2.0 min (9 atoms, 3×3×3 k-mesh, 17 steps) to 3.9 min (18 atoms, 64 k-points, 2 steps) on 16 vCPUs, summing to 12 min.", "r²SCAN+U single point with band energies, 3 runs (9 atoms, 128 k-points, spin-polarised): from 18 s (bands at 15 k-points) to 56 s (bands at 67 k-points) on 16 vCPUs, summing to 1.9 min.", "r²SCAN+U single point with band energies (9 atoms, 16 k-points, bands at 17 k-points, spin-polarised): 72 s on 4 vCPUs (Intel Xeon).", "r²SCAN+U+SOC single point with band energies, 2 runs (9 atoms, 16 k-points): 67 s (bands at 17 k-points) and 3.7 min (with a search for the band edges over many further k-points) on 16 vCPUs.", "Together these used 6.6 vCPU-hours."]}}